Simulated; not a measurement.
{"formula": "ZnO", "space_group": "P6_3mc", "property": "the elastic constants, and the bulk, shear and Young's moduli", "method": {"name": "small strains, starting from the crystal as relaxed in AM05", "program": "VASP 6.6.1", "run_in": "AM05", "as_run": ["VASP strained the relaxed crystal, in AM05."], "in_general": "The cell is strained slightly along each independent direction, its atoms are relaxed, and the elastic constants are read from the stresses, in the ground state's own method and magnetic order. The moduli are Hill's means for a dense polycrystal at 0 K. They say how a perfect crystal gives at first, and nothing of when it yields or breaks. Our DFT code, VASP or ABINIT gives the forces and stresses, and our own scripts fit the constants to them. Outside our DFT code they also relax the atoms, and they correct VASP's stress for its cutoff."}, "notes": ["VASP strained the relaxed crystal, in AM05."], "values": {"bulk_modulus_in_GPa": 140, "shear_modulus_in_GPa": 42, "Young's_modulus_in_GPa": 115}, "structure": {"cell": {"a": 3.236, "c": 5.222}, "sites": [["Zn", "2b", "1/3", "2/3", 0], ["O", "2b", "1/3", "2/3", 0.3791]], "relaxed_in": "AM05", "starting_structure": "a measured one from the Crystallography Open Database"}, "notes_on_the_results": {"notes": ["Elastic constants in GPa (atoms relaxed under strains of about 1%, x along a and y in the plane of a and b): C₁₁ = 201, C₁₂ = 118, C₁₃ = 103, C₃₃ = 212, C₄₄ = 37.8.", "A polycrystal, by Hill's mean: bulk modulus 140 GPa, shear modulus 42.4 GPa, Young's modulus 115 GPa, Poisson's ratio 0.36."]}, "run_times": {"this_calculation": ["The learned potential PET-OMat, finite-difference Hessian to precondition DFT's relaxation, 4 runs (4 atoms): 8 to 9 s each on 4 vCPUs (AMD EPYC), summing to 34 s.", "VASP, AM05 relaxation in a fixed cell for the elastic constants, 4 runs (4 atoms, 1,352 k-points, 3 steps): 32 s to 9.1 min each on 16 vCPUs (AMD EPYC), summing to 11 min.", "Together these used 3.1 vCPU-hours."]}}